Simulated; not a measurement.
{"material": "Ir on AlN(000-1)", "family": "contacts to nitride semiconductors", "design": {"semiconductor": "AlN", "face": "(000-1)", "contact": "Ir"}, "name": "Ir on AlN(000-1)", "semiconductor": "AlN", "semiconductor_face": "(000-1)", "contact": "Ir", "contact_structure": "fcc", "contact_space_group": "Fm-3m", "spin": "none, so any magnetic order is left out", "terminating_element": null, "segregated_element": null, "method": "Periodic cells of alternating semiconductor and contact, each with two interfaces and its own orientation of the contact, which takes the strain. The learned potential PET-MAD chose each cell's endings and arrangement. Our DFT code then relaxed all but the semiconductor's middle in r²SCAN (PAW, 480 eV). A barrier joins r²SCAN's Fermi level to the bulk's HSE06 band edges through the electrostatic potential in that middle, with spin–orbit coupling in the valence edge. It is the named face's, and the interface energy is the mean of that face's and the opposite one's. The interface energy is against the bulk semiconductor and the strained contact, whose strain energy is the learned potential's, at the chemical potentials given, which are in the middle of any range that is left free, and against the pure element for any added atoms. That with no reservoir has each cell at the potentials that favour it least, of those that the two crystals allow. A relaxation has settled once its forces are under 0.12 eV/Å and the next step promises under 0.03 eV, or once they are under 0.35 eV/Å and two steps have gained under 0.03 eV.", "check_against_measurements": {"summary": "This method failed its comparison with measurements on such contacts. Against published electron barriers of 13 contacts on GaN and AlN, it was 1.16 eV off (root mean square), though studies of n-type and p-type layers differ by more than that among themselves. Within one study, the difference between two contacts was 1.00 eV off, which is worse than the 0.42 eV of predicting none. AlGaN₂, BN, most compounds and interface energies are unchecked. That comparison came before the search was made to favour stoichiometric faces, and a rerun of most of its cases was still worse than predicting none. The calculated gaps of GaN and AlN are 3.15 and 5.61 eV, against a measured 3.43 (Liu et al., MRS Proceedings) and 6.02 (Physical Review B 82, 075208, 2010). So these values are this method's, and aren't known to be a real contact's.", "properties": {}}, "notes": ["on this polar face the barrier is rough, as the potential's slope in the semiconductor's middle is followed in a straight line to the face", "every interface is clean and at 0 K; the search lets the outer 3 to 4 Å of each crystal mix, which for a reactive metal can take up most or all of the contact, as that may be only 11 Å thick", "the search is short and can miss the lowest arrangement, and the barriers have no image lowering or band bending", "the k-mesh is shifted to leave out the zone's centre, so states at a band's very edge aren't sampled; a negative barrier means that the Fermi level lies in the band, and its size is rough", "VASP supplied the band edges' small steps from the k-mesh to the true extrema, and the spin–orbit shift", "in choosing the cells, any more or less N than a stoichiometric face has was priced at whichever end of the semiconductor's range of chemical potentials favours it least", "the search could add or remove outer atoms, so the element that meets the contact needn't be the one that usually ends this face"], "electron_barrier_eV": 3.19, "hole_barrier_eV": 2.42, "hse06_band_gap_eV": 5.61, "interface_energy_J_per_m2": 2.67, "interface_energy_with_no_reservoir_J_per_m2": 2.67, "values_are": "means over the cells", "cells_without_a_result": 0, "barrier_standard_error_eV": 0.14, "barrier_standard_error_is": "from the 0.27 eV by which such a contact's cells usually scatter", "chemical_potentials_against_the_elements_eV": {"Al": -1.63, "N": -1.63, "Ir": 0.0}, "cells": [{"contact_face": "(111)", "contact_strains_percent": [-1.1, -1.1], "area_angstrom2": 25.1, "formula": "Al27Ir23N27", "electron_barrier_eV": 3.11, "hole_barrier_eV": 2.49, "interface_energy_J_per_m2": 2.48, "rough_electron_barrier_at_the_opposite_face_eV": 3.45, "k_mesh": [6, 6, 1], "largest_force_eV_per_angstrom": 0.075, "relaxation_settled": true, "thickest_mixed_layer_angstrom": 0.0, "contact_atoms": 23, "contact_atoms_over_3.6_angstrom_from_the_semiconductors": 16, "structure_from_the_learned_potential": {"lattice_angstrom": [[4.659, 2.69, 0.0], [-4.659, 2.69, 0.0], [-1.547, -0.015, 36.016]], "species": ["Ir", "Ir", "Ir", "Ir", "Ir", "Ir", "Ir", "Ir", "Al", "Al", "Al", "N", "N", "N", "Al", "Al", "Al", "N", "N", "N", "Al", "Al", "Al", "N", "N", "N", "Al", "Al", "Al", "N", "N", "N", "Al", "Al", "Al", "N", "N", "N", "Al", "Al", "Al", "N", "N", "N", "Al", "Al", "Al", "N", "N", "N", "Al", "Al", "Al", "N", "N", "N", "Al", "Al", "Al", "N", "N", "N", "Ir", "Ir", "Ir", "Ir", "Ir", "Ir", "Ir", "Ir", "Ir", "Ir", "Ir", "Ir", "Ir", "Ir", "Ir"], "cartesian_positions_angstrom": [[1.551, 2.704, -14.956], [-0.79, 4.045, -14.96], [-3.102, 2.697, -14.966], [-0.776, 1.368, -14.961], [-0.002, 0.016, -12.792], [2.338, 1.356, -12.706], [-0.011, 2.695, -12.704], [-2.337, 1.37, -12.707], [1.553, 2.689, -10.326], [-1.554, 2.688, -10.313], [-0.001, 0.0, -10.268], [1.564, 0.903, -9.668], [0.0, 3.573, -9.668], [3.094, 3.591, -9.666], [0.0, 3.58, -7.757], [1.557, 0.9, -7.757], [-1.559, 0.899, -7.756], [-0.001, -0.0, -7.185], [-1.553, 2.69, -7.172], [1.552, 2.689, -7.17], [-1.552, 2.69, -5.268], [0.0, -0.0, -5.274], [1.553, 2.689, -5.268], [1.552, 0.895, -4.683], [-1.552, 0.896, -4.683], [-0.0, 3.587, -4.683], [1.553, 0.897, -2.781], [-1.553, 0.897, -2.781], [0.0, 3.586, -2.781], [-1.553, 2.69, -2.193], [0.0, 0.0, -2.193], [1.553, 2.69, -2.193], [-1.553, 2.69, -0.294], [0.0, 0.0, -0.294], [1.553, 2.69, -0.294], [1.553, 0.897, 0.294], [-1.553, 0.897, 0.294], [0.0, 3.586, 0.294], [1.553, 0.897, 2.193], [-1.553, 0.897, 2.193], [0.0, 3.586, 2.193], [-1.553, 2.69, 2.781], [0.0, 0.0, 2.781], [1.553, 2.69, 2.781], [-1.552, 2.69, 4.681], [0.001, 0.0, 4.683], [1.554, 2.69, 4.674], [1.554, 0.9, 5.273], [-1.557, 0.894, 5.274], [0.004, 3.583, 5.274], [1.555, 0.905, 7.17], [3.098, 3.584, 7.171], [0.007, 3.581, 7.171], [0.001, 5.379, 7.743], [-1.553, 2.69, 7.752], [1.553, 2.689, 7.814], [0.003, 5.378, 9.624], [-1.551, 2.687, 9.644], [1.555, 2.688, 9.739], [-1.525, 0.901, 10.216], [-3.111, 3.558, 10.219], [-0.018, 3.602, 10.217], [-1.038, 1.194, 12.206], [-0.519, 3.883, 12.206], [-3.1, 2.983, 12.208], [0.002, 5.374, 14.335], [0.02, 2.645, 14.359], [2.289, 4.036, 14.361], [2.36, 1.374, 14.363], [3.108, 2.69, 16.609], [0.776, 4.027, 16.602], [0.78, 1.342, 16.604], [-1.549, 2.687, 16.596], [1.554, 2.692, 18.858], [-0.787, 4.031, 18.856], [-0.766, 1.347, 18.855], [-3.1, 2.68, 18.825]]}, "structure_relaxed_in_r2scan": {"lattice_angstrom": [[4.659, 2.69, 0.0], [-4.659, 2.69, 0.0], [-1.549, -0.001, 36.011]], "species": ["Ir", "Ir", "Ir", "Ir", "Ir", "Ir", "Ir", "Ir", "Al", "Al", "Al", "N", "N", "N", "Al", "Al", "Al", "N", "N", "N", "Al", "Al", "Al", "N", "N", "N", "Al", "Al", "Al", "N", "N", "N", "Al", "Al", "Al", "N", "N", "N", "Al", "Al", "Al", "N", "N", "N", "Al", "Al", "Al", "N", "N", "N", "Al", "Al", "Al", "N", "N", "N", "Al", "Al", "Al", "N", "N", "N", "Ir", "Ir", "Ir", "Ir", "Ir", "Ir", "Ir", "Ir", "Ir", "Ir", "Ir", "Ir", "Ir", "Ir", "Ir"], "cartesian_positions_angstrom": [[1.542, 2.689, -14.958], [-0.799, 4.028, -14.963], [-3.115, 2.684, -14.968], [-0.787, 1.35, -14.963], [-0.01, -0.001, -12.782], [2.328, 1.342, -12.739], [-0.015, 2.679, -12.728], [-2.349, 1.345, -12.738], [1.554, 2.696, -10.315], [-1.549, 2.693, -10.307], [0.001, 0.004, -10.257], [1.562, 0.906, -9.667], [0.003, 3.584, -9.662], [3.101, 3.594, -9.663], [0.002, 3.583, -7.759], [1.56, 0.904, -7.761], [-1.558, 0.903, -7.76], [0.002, 0.004, -7.18], [-1.552, 2.693, -7.168], [1.554, 2.692, -7.167], [-1.552, 2.692, -5.269], [0.001, 0.002, -5.274], [1.554, 2.691, -5.268], [1.553, 0.897, -4.681], [-1.552, 0.898, -4.681], [0.001, 3.589, -4.681], [1.553, 0.897, -2.781], [-1.553, 0.897, -2.781], [0.0, 3.586, -2.781], [-1.553, 2.69, -2.193], [0.0, 0.0, -2.193], [1.553, 2.69, -2.193], [-1.553, 2.69, -0.294], [0.0, 0.0, -0.294], [1.553, 2.69, -0.294], [1.553, 0.897, 0.294], [-1.553, 0.897, 0.294], [0.0, 3.586, 0.294], [1.553, 0.897, 2.193], [-1.553, 0.897, 2.193], [0.0, 3.586, 2.193], [-1.553, 2.69, 2.781], [0.0, 0.0, 2.781], [1.553, 2.69, 2.781], [-1.552, 2.689, 4.682], [0.0, -0.0, 4.683], [1.554, 2.689, 4.672], [1.554, 0.901, 5.272], [-1.557, 0.894, 5.272], [0.005, 3.583, 5.272], [1.556, 0.905, 7.17], [3.098, 3.582, 7.17], [0.008, 3.579, 7.169], [0.002, 5.378, 7.737], [-1.552, 2.689, 7.744], [1.554, 2.689, 7.81], [0.002, 5.378, 9.621], [-1.552, 2.688, 9.638], [1.555, 2.688, 9.746], [-1.52, 0.91, 10.207], [-3.107, 3.551, 10.21], [-0.027, 3.604, 10.212], [-1.014, 1.206, 12.208], [-0.549, 3.902, 12.208], [-3.105, 2.955, 12.21], [0.004, 5.376, 14.326], [0.011, 2.658, 14.365], [2.302, 4.027, 14.361], [2.347, 1.362, 14.36], [3.104, 2.687, 16.599], [0.776, 4.029, 16.592], [0.779, 1.344, 16.593], [-1.552, 2.689, 16.595], [1.547, 2.69, 18.83], [-0.795, 4.028, 18.829], [-0.774, 1.348, 18.827], [-3.107, 2.678, 18.799]]}}, {"contact_face": "(111)", "contact_strains_percent": [0.8, 0.8], "area_angstrom2": 58.5, "formula": "Al63Ir54N63", "electron_barrier_eV": 3.04, "hole_barrier_eV": 2.57, "interface_energy_J_per_m2": 2.66, "rough_electron_barrier_at_the_opposite_face_eV": 3.44, "k_mesh": [4, 4, 1], "largest_force_eV_per_angstrom": 0.084, "relaxation_settled": true, "thickest_mixed_layer_angstrom": 0.0, "contact_atoms": 54, "contact_atoms_over_3.6_angstrom_from_the_semiconductors": 36, "structure_from_the_learned_potential": {"lattice_angstrom": [[6.212, 5.38, 0.0], [-7.765, 2.69, 0.0], [1.278, 0.736, 36.064]], "species": ["Ir", "Ir", "Ir", "Ir", "Ir", "Ir", "Ir", "Ir", "Ir", "Ir", "Ir", "Ir", "Ir", "Ir", "Ir", "Ir", "Ir", "Ir", "Al", "Al", "Al", "Al", "Al", "Al", "Al", "N", "N", "N", "N", "N", "N", "N", "Al", "Al", "Al", "Al", "Al", "Al", "Al", "N", "N", "N", "N", "N", "N", "N", "Al", "Al", "Al", "Al", "Al", "Al", "Al", "N", "N", "N", "N", "N", "N", "N", "Al", "Al", "Al", "Al", "Al", "Al", "Al", "N", "N", "N", "N", "N", "N", "N", "Al", "Al", "Al", "Al", "Al", "Al", "Al", "N", "N", "N", "N", "N", "N", "N", "Al", "Al", "Al", "Al", "Al", "Al", "Al", "N", "N", "N", "N", "N", "N", "N", "Al", "Al", "Al", "Al", "Al", "Al", "Al", "N", "N", "N", "N", "N", "N", "N", "Al", "Al", "Al", "Al", "Al", "Al", "Al", "N", "N", "N", "N", "N", "N", "N", "Al", "Al", "Al", "Al", "Al", "Al", "Al", "N", "N", "N", "N", "N", "N", "N", "Ir", "Ir", "Ir", "Ir", "Ir", "Ir", "Ir", "Ir", "Ir", "Ir", "Ir", "Ir", "Ir", "Ir", "Ir", "Ir", "Ir", "Ir", "Ir", "Ir", "Ir", "Ir", "Ir", "Ir", "Ir", "Ir", "Ir", "Ir", "Ir", "Ir", "Ir", "Ir", "Ir", "Ir", "Ir", "Ir"], "cartesian_positions_angstrom": [[2.865, 3.434, -14.96], [-1.782, 2.558, -14.932], [2.381, 6.137, -14.942], [0.278, 4.362, -14.941], [-2.324, 5.222, -14.924], [-4.386, 3.422, -14.915], [0.786, 1.663, -14.914], [4.953, 5.227, -14.908], [-0.235, 7.031, -14.892], [1.343, 3.141, -12.763], [3.36, 4.94, -12.76], [-3.858, 4.962, -12.742], [0.79, 5.801, -12.736], [-1.266, 4.043, -12.71], [-5.913, 3.135, -12.69], [-0.739, 1.361, -12.696], [-1.811, 6.75, -12.688], [-3.344, 2.233, -12.701], [-1.56, 2.693, -10.339], [-0.003, 0.02, -10.321], [-4.635, 2.674, -10.316], [-0.016, 5.355, -10.297], [-3.114, 5.379, -10.298], [3.101, 5.386, -10.264], [1.568, 2.697, -10.264], [-1.557, 6.285, -9.692], [-6.201, 3.575, -9.691], [-1.546, 0.909, -9.67], [-3.104, 3.581, -9.666], [1.539, 6.271, -9.665], [-0.01, 3.578, -9.66], [3.116, 3.59, -9.638], [-1.556, 6.279, -7.764], [-6.208, 3.581, -7.764], [-1.55, 0.904, -7.758], [-3.104, 3.584, -7.758], [-0.007, 3.584, -7.755], [1.548, 6.276, -7.755], [3.11, 3.588, -7.744], [-7.763, 2.69, -7.182], [1.551, 2.685, -7.18], [-0.005, 5.38, -7.179], [-4.659, 2.69, -7.175], [3.106, 5.385, -7.175], [-3.101, 5.378, -7.174], [-1.555, 2.689, -7.167], [-4.658, 2.69, -5.27], [-3.103, 5.378, -5.269], [-1.553, 2.69, -5.266], [-0.001, 5.38, -5.271], [0.001, -0.0, -5.272], [1.552, 2.688, -5.272], [3.107, 5.381, -5.27], [-6.212, 3.586, -4.683], [3.106, 3.586, -4.686], [-3.107, 3.586, -4.681], [-1.553, 6.277, -4.682], [-1.552, 0.895, -4.682], [0.0, 3.586, -4.683], [1.552, 6.276, -4.684], [-6.212, 3.586, -2.781], [3.106, 3.586, -2.781], [-3.106, 3.586, -2.781], [-1.553, 6.276, -2.781], [-1.553, 0.897, -2.781], [0.0, 3.586, -2.781], [1.553, 6.276, -2.781], [-4.659, 2.69, -2.193], [-3.106, 5.38, -2.193], [-1.553, 2.69, -2.193], [0.0, 5.38, -2.193], [0.0, 0.0, -2.193], [1.553, 2.69, -2.193], [3.106, 5.38, -2.193], [-4.659, 2.69, -0.294], [-3.106, 5.38, -0.294], [-1.553, 2.69, -0.294], [0.0, 5.38, -0.294], [0.0, 0.0, -0.294], [1.553, 2.69, -0.294], [3.106, 5.38, -0.294], [-6.212, 3.586, 0.294], [3.106, 3.586, 0.294], [-3.106, 3.586, 0.294], [-1.553, 6.276, 0.294], [-1.553, 0.897, 0.294], [0.0, 3.586, 0.294], [1.553, 6.276, 0.294], [-6.212, 3.586, 2.193], [3.106, 3.586, 2.193], [-3.106, 3.586, 2.193], [-1.553, 6.276, 2.193], [-1.553, 0.897, 2.193], [0.0, 3.586, 2.193], [1.553, 6.276, 2.193], [-4.659, 2.69, 2.781], [-3.106, 5.38, 2.781], [-1.553, 2.69, 2.781], [0.0, 5.38, 2.781], [0.0, 0.0, 2.781], [1.553, 2.69, 2.781], [3.106, 5.38, 2.781], [-4.658, 2.686, 4.681], [-3.104, 5.378, 4.679], [-1.551, 2.69, 4.678], [-0.0, 5.38, 4.679], [-0.002, 0.002, 4.681], [1.557, 2.692, 4.681], [3.107, 5.38, 4.677], [-6.212, 3.586, 5.265], [3.112, 3.591, 5.28], [-3.105, 3.584, 5.271], [-1.555, 6.276, 5.271], [-1.56, 0.898, 5.28], [0.002, 3.587, 5.271], [1.555, 6.269, 5.279], [-6.211, 3.587, 7.159], [0.007, 3.593, 7.167], [-1.562, 6.279, 7.167], [-3.103, 3.577, 7.167], [1.548, 6.265, 7.179], [-1.559, 0.907, 7.18], [3.118, 3.587, 7.18], [-0.008, 0.007, 7.746], [-4.66, 2.679, 7.746], [1.564, 2.694, 7.748], [-0.018, 5.384, 7.771], [-1.539, 2.703, 7.774], [-3.1, 5.361, 7.773], [3.106, 5.379, 7.822], [-4.678, 2.66, 9.638], [-0.01, 0.029, 9.639], [1.588, 2.683, 9.64], [-0.044, 5.4, 9.673], [-1.509, 2.714, 9.677], [-3.1, 5.326, 9.677], [3.107, 5.377, 9.734], [-6.21, 3.584, 10.158], [-1.617, 6.327, 10.222], [-3.118, 3.498, 10.224], [0.08, 3.615, 10.227], [1.487, 6.264, 10.25], [-1.526, 0.954, 10.25], [3.148, 3.53, 10.251], [-6.207, 3.582, 12.251], [-3.552, 2.866, 12.282], [-1.942, 7.016, 12.282], [0.852, 3.55, 12.283], [0.716, 6.289, 12.289], [-4.248, 5.534, 12.289], [-1.11, 1.612, 12.291], [-1.546, 4.473, 12.465], [3.112, 5.375, 12.483], [0.032, 0.544, 14.467], [-5.142, 2.428, 14.466], [2.026, 2.386, 14.467], [-3.157, 4.238, 14.515], [-0.949, 5.99, 14.515], [-0.533, 3.202, 14.517], [1.536, 5.037, 14.525], [-2.601, 1.528, 14.524], [4.194, 4.175, 14.525], [0.521, 2.075, 16.714], [-2.058, 2.985, 16.719], [4.671, 5.663, 16.71], [-4.662, 3.885, 16.714], [2.085, 6.58, 16.706], [2.582, 3.88, 16.711], [-0.502, 7.467, 16.713], [0.004, 4.78, 16.719], [-2.586, 5.665, 16.72], [-1.008, 1.79, 18.952], [-3.631, 2.674, 18.95], [3.112, 5.381, 18.942], [-6.199, 3.58, 18.966], [0.509, 6.282, 18.95], [1.045, 3.586, 18.951], [-2.057, 7.172, 18.948], [-1.559, 4.471, 18.97], [-4.141, 5.357, 18.951]]}, "structure_relaxed_in_r2scan": {"lattice_angstrom": [[6.212, 5.38, 0.0], [-7.765, 2.69, 0.0], [1.235, 0.73, 36.049]], "species": ["Ir", "Ir", "Ir", "Ir", "Ir", "Ir", "Ir", "Ir", "Ir", "Ir", "Ir", "Ir", "Ir", "Ir", "Ir", "Ir", "Ir", "Ir", "Al", "Al", "Al", "Al", "Al", "Al", "Al", "N", "N", "N", "N", "N", "N", "N", "Al", "Al", "Al", "Al", "Al", "Al", "Al", "N", "N", "N", "N", "N", "N", "N", "Al", "Al", "Al", "Al", "Al", "Al", "Al", "N", "N", "N", "N", "N", "N", "N", "Al", "Al", "Al", "Al", "Al", "Al", "Al", "N", "N", "N", "N", "N", "N", "N", "Al", "Al", "Al", "Al", "Al", "Al", "Al", "N", "N", "N", "N", "N", "N", "N", "Al", "Al", "Al", "Al", "Al", "Al", "Al", "N", "N", "N", "N", "N", "N", "N", "Al", "Al", "Al", "Al", "Al", "Al", "Al", "N", "N", "N", "N", "N", "N", "N", "Al", "Al", "Al", "Al", "Al", "Al", "Al", "N", "N", "N", "N", "N", "N", "N", "Al", "Al", "Al", "Al", "Al", "Al", "Al", "N", "N", "N", "N", "N", "N", "N", "Ir", "Ir", "Ir", "Ir", "Ir", "Ir", "Ir", "Ir", "Ir", "Ir", "Ir", "Ir", "Ir", "Ir", "Ir", "Ir", "Ir", "Ir", "Ir", "Ir", "Ir", "Ir", "Ir", "Ir", "Ir", "Ir", "Ir", "Ir", "Ir", "Ir", "Ir", "Ir", "Ir", "Ir", "Ir", "Ir"], "cartesian_positions_angstrom": [[2.887, 3.446, -14.959], [-1.761, 2.548, -14.932], [2.381, 6.139, -14.941], [0.302, 4.356, -14.936], [-2.304, 5.231, -14.936], [-4.365, 3.429, -14.922], [0.807, 1.662, -14.92], [4.96, 5.235, -14.916], [-0.222, 7.027, -14.909], [1.347, 3.136, -12.762], [3.369, 4.94, -12.757], [-3.85, 4.954, -12.746], [0.795, 5.808, -12.731], [-1.274, 4.04, -12.728], [-5.911, 3.148, -12.724], [-0.738, 1.358, -12.714], [-1.795, 6.733, -12.717], [-3.342, 2.24, -12.723], [-1.556, 2.702, -10.324], [-0.014, 0.025, -10.312], [-4.624, 2.672, -10.309], [-0.012, 5.358, -10.294], [-3.13, 5.372, -10.29], [3.101, 5.38, -10.263], [1.56, 2.706, -10.266], [-1.564, 6.283, -9.702], [-6.2, 3.58, -9.703], [-1.558, 0.91, -9.663], [-3.1, 3.586, -9.651], [1.544, 6.271, -9.66], [-0.008, 3.58, -9.648], [3.106, 3.589, -9.631], [-1.558, 6.28, -7.776], [-6.207, 3.582, -7.776], [-1.553, 0.905, -7.76], [-3.103, 3.584, -7.756], [-0.007, 3.584, -7.755], [1.548, 6.276, -7.759], [3.106, 3.587, -7.745], [-7.763, 2.691, -7.184], [1.55, 2.683, -7.174], [-0.008, 5.382, -7.176], [-4.661, 2.69, -7.173], [3.105, 5.384, -7.168], [-3.101, 5.38, -7.17], [-1.555, 2.69, -7.159], [-4.66, 2.69, -5.271], [-3.104, 5.38, -5.27], [-1.554, 2.69, -5.265], [-0.003, 5.381, -5.273], [0.001, -0.0, -5.276], [1.551, 2.687, -5.271], [3.106, 5.381, -5.268], [-6.213, 3.585, -4.681], [3.105, 3.586, -4.683], [-3.108, 3.587, -4.68], [-1.553, 6.278, -4.681], [-1.551, 0.895, -4.68], [0.0, 3.588, -4.681], [1.551, 6.277, -4.682], [-6.212, 3.586, -2.781], [3.106, 3.586, -2.781], [-3.106, 3.586, -2.781], [-1.553, 6.276, -2.781], [-1.553, 0.897, -2.781], [0.0, 3.586, -2.781], [1.553, 6.276, -2.781], [-4.659, 2.69, -2.193], [-3.106, 5.38, -2.193], [-1.553, 2.69, -2.193], [0.0, 5.38, -2.193], [0.0, 0.0, -2.193], [1.553, 2.69, -2.193], [3.106, 5.38, -2.193], [-4.659, 2.69, -0.294], [-3.106, 5.38, -0.294], [-1.553, 2.69, -0.294], [0.0, 5.38, -0.294], [0.0, 0.0, -0.294], [1.553, 2.69, -0.294], [3.106, 5.38, -0.294], [-6.212, 3.586, 0.294], [3.106, 3.586, 0.294], [-3.106, 3.586, 0.294], [-1.553, 6.276, 0.294], [-1.553, 0.897, 0.294], [0.0, 3.586, 0.294], [1.553, 6.276, 0.294], [-6.212, 3.586, 2.193], [3.106, 3.586, 2.193], [-3.106, 3.586, 2.193], [-1.553, 6.276, 2.193], [-1.553, 0.897, 2.193], [0.0, 3.586, 2.193], [1.553, 6.276, 2.193], [-4.659, 2.69, 2.781], [-3.106, 5.38, 2.781], [-1.553, 2.69, 2.781], [0.0, 5.38, 2.781], [0.0, 0.0, 2.781], [1.553, 2.69, 2.781], [3.106, 5.38, 2.781], [-4.657, 2.686, 4.681], [-3.104, 5.378, 4.678], [-1.551, 2.69, 4.678], [0.0, 5.379, 4.678], [-0.002, 0.001, 4.68], [1.558, 2.692, 4.68], [3.107, 5.379, 4.678], [-6.21, 3.586, 5.265], [3.113, 3.59, 5.279], [-3.104, 3.584, 5.271], [-1.553, 6.276, 5.27], [-1.557, 0.899, 5.279], [0.003, 3.587, 5.271], [1.555, 6.269, 5.279], [-6.209, 3.586, 7.16], [0.009, 3.592, 7.168], [-1.558, 6.277, 7.167], [-3.1, 3.577, 7.168], [1.549, 6.266, 7.179], [-1.554, 0.906, 7.179], [3.12, 3.584, 7.179], [-0.003, 0.005, 7.748], [-4.659, 2.68, 7.745], [1.565, 2.692, 7.748], [-0.015, 5.382, 7.769], [-1.537, 2.702, 7.77], [-3.097, 5.362, 7.769], [3.109, 5.379, 7.806], [-4.676, 2.666, 9.643], [-0.003, 0.025, 9.647], [1.587, 2.68, 9.648], [-0.032, 5.398, 9.677], [-1.514, 2.71, 9.678], [-3.098, 5.337, 9.676], [3.109, 5.378, 9.713], [-6.207, 3.584, 10.159], [-1.606, 6.322, 10.217], [-3.116, 3.509, 10.207], [0.076, 3.612, 10.218], [1.496, 6.269, 10.23], [-1.523, 0.95, 10.237], [3.148, 3.536, 10.237], [-6.195, 3.581, 12.26], [-3.54, 2.856, 12.265], [-1.95, 7.031, 12.276], [0.877, 3.569, 12.271], [0.717, 6.297, 12.28], [-4.233, 5.516, 12.283], [-1.087, 1.632, 12.28], [-1.538, 4.478, 12.418], [3.128, 5.379, 12.46], [0.024, 0.549, 14.455], [-5.152, 2.421, 14.456], [2.03, 2.391, 14.452], [-3.153, 4.235, 14.487], [-0.966, 5.984, 14.488], [-0.541, 3.222, 14.482], [1.543, 5.038, 14.499], [-2.608, 1.527, 14.497], [4.191, 4.18, 14.503], [0.51, 2.077, 16.697], [-2.064, 2.987, 16.696], [4.66, 5.667, 16.688], [-4.666, 3.884, 16.69], [2.077, 6.574, 16.688], [2.579, 3.884, 16.699], [-0.517, 7.462, 16.693], [0.003, 4.776, 16.694], [-2.596, 5.663, 16.705], [-1.028, 1.778, 18.911], [-3.646, 2.678, 18.905], [3.093, 5.378, 18.91], [-6.218, 3.575, 18.918], [0.499, 6.28, 18.906], [1.026, 3.59, 18.913], [-2.073, 7.17, 18.908], [-1.576, 4.47, 18.931], [-4.16, 5.358, 18.912]]}}, {"contact_face": "(100)", "contact_strains_percent": [-0.0, -1.1], "area_angstrom2": 58.5, "formula": "Al63Ir55N63", "electron_barrier_eV": 3.18, "hole_barrier_eV": 2.43, "interface_energy_J_per_m2": 2.65, "rough_electron_barrier_at_the_opposite_face_eV": 3.87, "k_mesh": [6, 4, 1], "largest_force_eV_per_angstrom": 0.089, "relaxation_settled": true, "thickest_mixed_layer_angstrom": 0.0, "contact_atoms": 55, "contact_atoms_over_3.6_angstrom_from_the_semiconductors": 40, "structure_from_the_learned_potential": {"lattice_angstrom": [[4.659, 2.69, 0.0], [-7.765, 8.069, 0.0], [0.55, 1.884, 36.464]], "species": ["Ir", "Ir", "Ir", "Ir", "Ir", "Ir", "Ir", "Ir", "Ir", "Ir", "Ir", "Ir", "Ir", "Ir", "Ir", "Ir", "Al", "Al", "Al", "Al", "Al", "Al", "Al", "N", "N", "N", "N", "N", "N", "N", "Al", "Al", "Al", "Al", "Al", "Al", "Al", "N", "N", "N", "N", "N", "N", "N", "Al", "Al", "Al", "Al", "Al", "Al", "Al", "N", "N", "N", "N", "N", "N", "N", "Al", "Al", "Al", "Al", "Al", "Al", "Al", "N", "N", "N", "N", "N", "N", "N", "Al", "Al", "Al", "Al", "Al", "Al", "Al", "N", "N", "N", "N", "N", "N", "N", "Al", "Al", "Al", "Al", "Al", "Al", "Al", "N", "N", "N", "N", "N", "N", "N", "Al", "Al", "Al", "Al", "Al", "Al", "Al", "N", "N", "N", "N", "N", "N", "N", "Al", "Al", "Al", "Al", "Al", "Al", "Al", "N", "N", "N", "N", "N", "N", "N", "Al", "Al", "Al", "Al", "Al", "Al", "Al", "N", "N", "N", "N", "N", "N", "N", "Ir", "Ir", "Ir", "Ir", "Ir", "Ir", "Ir", "Ir", "Ir", "Ir", "Ir", "Ir", "Ir", "Ir", "Ir", "Ir", "Ir", "Ir", "Ir", "Ir", "Ir", "Ir", "Ir", "Ir", "Ir", "Ir", "Ir", "Ir", "Ir", "Ir", "Ir", "Ir", "Ir", "Ir", "Ir", "Ir", "Ir", "Ir", "Ir"], "cartesian_positions_angstrom": [[-3.766, 9.922, -14.617], [2.636, 4.2, -14.615], [-3.39, 3.858, -14.608], [-1.052, 5.222, -14.612], [-2.406, 7.574, -14.612], [-6.115, 8.58, -14.612], [0.299, 2.868, -14.614], [-4.758, 6.216, -14.605], [-2.912, 5.704, -12.792], [-4.278, 8.07, -12.793], [-1.548, 3.338, -12.776], [2.122, 2.363, -12.775], [-0.186, 0.983, -12.75], [0.763, 4.721, -12.746], [-1.936, 9.405, -12.723], [-0.586, 7.068, -12.721], [-1.537, 8.077, -10.354], [0.013, 5.386, -10.325], [-7.752, 8.076, -10.326], [1.554, 2.688, -10.289], [-1.555, 2.693, -10.289], [-3.12, 5.376, -10.275], [-4.67, 8.059, -10.276], [-1.546, 6.277, -9.689], [-3.101, 8.97, -9.69], [0.005, 3.588, -9.67], [3.11, 3.59, -9.672], [-6.211, 8.964, -9.655], [-3.108, 3.587, -9.655], [-4.666, 6.272, -9.648], [-1.551, 6.28, -7.773], [-3.102, 8.967, -7.774], [0.001, 3.59, -7.763], [3.109, 3.586, -7.764], [1.552, 0.897, -7.756], [-3.107, 3.586, -7.756], [-4.662, 6.275, -7.754], [1.553, 2.692, -7.175], [-1.551, 2.689, -7.175], [-3.106, 10.756, -7.175], [-4.656, 8.072, -7.177], [-1.557, 8.068, -7.175], [-0.003, 5.381, -7.174], [-3.103, 5.382, -7.176], [-4.656, 8.071, -5.272], [-3.103, 5.381, -5.272], [-1.554, 8.068, -5.271], [-1.551, 2.689, -5.271], [-0.001, 5.38, -5.271], [0.001, -0.002, -5.271], [1.554, 2.691, -5.271], [1.553, 0.896, -4.683], [-4.659, 6.276, -4.684], [-3.106, 8.965, -4.68], [-3.106, 3.586, -4.683], [-1.553, 6.276, -4.68], [3.107, 3.586, -4.681], [0.0, 3.586, -4.681], [1.553, 0.897, -2.781], [-4.659, 6.276, -2.781], [-3.106, 8.966, -2.781], [-3.106, 3.586, -2.781], [-1.553, 6.276, -2.781], [3.106, 3.586, -2.781], [0.0, 3.586, -2.781], [-4.659, 8.069, -2.193], [-3.106, 5.38, -2.193], [-1.553, 8.069, -2.193], [-1.553, 2.69, -2.193], [0.0, 5.38, -2.193], [0.0, 0.0, -2.193], [1.553, 2.69, -2.193], [-4.659, 8.069, -0.294], [-3.106, 5.38, -0.294], [-1.553, 8.069, -0.294], [-1.553, 2.69, -0.294], [0.0, 5.38, -0.294], [0.0, 0.0, -0.294], [1.553, 2.69, -0.294], [1.553, 0.897, 0.294], [-4.659, 6.276, 0.294], [-3.106, 8.966, 0.294], [-3.106, 3.586, 0.294], [-1.553, 6.276, 0.294], [3.106, 3.586, 0.294], [0.0, 3.586, 0.294], [1.553, 0.897, 2.193], [-4.659, 6.276, 2.193], [-3.106, 8.966, 2.193], [-3.106, 3.586, 2.193], [-1.553, 6.276, 2.193], [3.106, 3.586, 2.193], [0.0, 3.586, 2.193], [-4.659, 8.069, 2.781], [-3.106, 5.38, 2.781], [-1.553, 8.069, 2.781], [-1.553, 2.69, 2.781], [0.0, 5.38, 2.781], [0.0, 0.0, 2.781], [1.553, 2.69, 2.781], [-4.655, 8.064, 4.683], [-3.108, 5.384, 4.683], [-1.552, 8.069, 4.678], [-1.553, 2.692, 4.674], [-0.001, 5.384, 4.678], [0.004, -0.004, 4.678], [1.556, 2.687, 4.674], [1.557, 0.891, 5.27], [-4.666, 6.271, 5.293], [-3.102, 8.96, 5.285], [-3.108, 3.591, 5.27], [-1.555, 6.281, 5.285], [3.109, 3.586, 5.261], [0.002, 3.588, 5.26], [3.107, 3.592, 7.149], [0.006, 3.585, 7.148], [-6.203, 8.957, 7.163], [-3.109, 3.598, 7.163], [-1.555, 6.284, 7.186], [-3.1, 8.959, 7.186], [-4.671, 6.269, 7.198], [-1.554, 2.7, 7.737], [1.561, 2.683, 7.738], [4.654, 2.693, 7.757], [0.001, 5.373, 7.758], [-3.106, 5.39, 7.78], [-4.649, 8.063, 7.779], [-1.564, 8.062, 7.856], [-1.557, 2.713, 9.623], [1.574, 2.67, 9.625], [-0.005, 0.022, 9.643], [0.018, 5.36, 9.645], [-3.087, 5.392, 9.677], [-4.636, 8.073, 9.676], [-1.574, 8.052, 9.796], [-3.115, 3.606, 10.16], [-6.196, 8.942, 10.16], [3.079, 3.628, 10.176], [0.025, 3.537, 10.179], [-4.646, 6.279, 10.247], [-3.135, 9.014, 10.308], [-1.523, 6.22, 10.311], [2.768, 4.133, 12.201], [0.314, 3.004, 12.202], [-1.063, 5.379, 12.218], [-3.628, 9.818, 12.219], [-6.061, 8.652, 12.217], [-3.294, 3.862, 12.217], [-4.666, 6.266, 12.266], [-0.519, 7.112, 14.065], [-1.857, 9.429, 14.067], [-2.852, 5.77, 14.084], [-4.184, 8.082, 14.085], [0.855, 4.746, 14.093], [-0.114, 1.042, 14.093], [2.221, 2.371, 14.095], [-1.488, 3.412, 14.095], [2.698, 4.228, 16.031], [-3.322, 3.9, 16.035], [-4.683, 6.253, 16.021], [-6.04, 8.609, 16.035], [0.358, 2.901, 16.029], [-0.996, 5.255, 16.025], [-2.351, 7.601, 16.012], [-3.705, 9.949, 16.027], [-1.487, 3.402, 17.96], [-2.835, 5.758, 17.972], [-4.19, 8.105, 17.972], [2.209, 2.381, 17.96], [0.851, 4.75, 17.96], [-0.512, 7.099, 17.969], [-1.867, 9.446, 17.968], [-0.114, 1.041, 17.959], [-0.988, 5.248, 19.91], [-2.351, 7.603, 19.921], [-3.711, 9.958, 19.921], [2.697, 4.243, 19.902], [-3.319, 3.909, 19.9], [-4.676, 6.26, 19.898], [-6.034, 8.611, 19.895], [0.371, 2.895, 19.891]]}, "structure_relaxed_in_r2scan": {"lattice_angstrom": [[4.659, 2.69, 0.0], [-7.765, 8.069, 0.0], [0.564, 1.898, 36.44]], "species": ["Ir", "Ir", "Ir", "Ir", "Ir", "Ir", "Ir", "Ir", "Ir", "Ir", "Ir", "Ir", "Ir", "Ir", "Ir", "Ir", "Al", "Al", "Al", "Al", "Al", "Al", "Al", "N", "N", "N", "N", "N", "N", "N", "Al", "Al", "Al", "Al", "Al", "Al", "Al", "N", "N", "N", "N", "N", "N", "N", "Al", "Al", "Al", "Al", "Al", "Al", "Al", "N", "N", "N", "N", "N", "N", "N", "Al", "Al", "Al", "Al", "Al", "Al", "Al", "N", "N", "N", "N", "N", "N", "N", "Al", "Al", "Al", "Al", "Al", "Al", "Al", "N", "N", "N", "N", "N", "N", "N", "Al", "Al", "Al", "Al", "Al", "Al", "Al", "N", "N", "N", "N", "N", "N", "N", "Al", "Al", "Al", "Al", "Al", "Al", "Al", "N", "N", "N", "N", "N", "N", "N", "Al", "Al", "Al", "Al", "Al", "Al", "Al", "N", "N", "N", "N", "N", "N", "N", "Al", "Al", "Al", "Al", "Al", "Al", "Al", "N", "N", "N", "N", "N", "N", "N", "Ir", "Ir", "Ir", "Ir", "Ir", "Ir", "Ir", "Ir", "Ir", "Ir", "Ir", "Ir", "Ir", "Ir", "Ir", "Ir", "Ir", "Ir", "Ir", "Ir", "Ir", "Ir", "Ir", "Ir", "Ir", "Ir", "Ir", "Ir", "Ir", "Ir", "Ir", "Ir", "Ir", "Ir", "Ir", "Ir", "Ir", "Ir", "Ir"], "cartesian_positions_angstrom": [[-3.791, 9.91, -14.61], [2.618, 4.19, -14.61], [-3.412, 3.848, -14.617], [-1.068, 5.203, -14.611], [-2.425, 7.559, -14.613], [-6.127, 8.56, -14.615], [0.279, 2.844, -14.612], [-4.774, 6.201, -14.618], [-2.928, 5.696, -12.794], [-4.287, 8.053, -12.796], [-1.569, 3.338, -12.782], [2.111, 2.35, -12.78], [-0.195, 0.974, -12.762], [0.754, 4.705, -12.755], [-1.937, 9.393, -12.747], [-0.591, 7.057, -12.754], [-1.534, 8.083, -10.324], [0.017, 5.383, -10.308], [-7.755, 8.087, -10.308], [1.56, 2.689, -10.285], [-1.553, 2.7, -10.285], [-3.11, 5.381, -10.271], [-4.661, 8.067, -10.273], [-1.544, 6.28, -9.681], [-3.1, 8.975, -9.681], [0.008, 3.585, -9.665], [3.107, 3.598, -9.665], [-6.206, 8.965, -9.656], [-3.106, 3.594, -9.654], [-4.657, 6.279, -9.653], [-1.547, 6.281, -7.774], [-3.1, 8.971, -7.774], [0.004, 3.59, -7.766], [3.11, 3.59, -7.766], [1.556, 0.899, -7.763], [-3.104, 3.589, -7.762], [-4.658, 6.278, -7.763], [1.556, 2.693, -7.169], [-1.55, 2.693, -7.169], [-3.103, 10.761, -7.17], [-4.653, 8.073, -7.172], [-1.552, 8.071, -7.171], [0.001, 5.382, -7.17], [-3.1, 5.384, -7.172], [-4.656, 8.072, -5.275], [-3.103, 5.382, -5.275], [-1.553, 8.07, -5.274], [-1.551, 2.691, -5.273], [0.001, 5.382, -5.274], [0.002, 0.0, -5.274], [1.554, 2.692, -5.274], [1.555, 0.898, -4.678], [-4.658, 6.278, -4.679], [-3.104, 8.967, -4.676], [-3.104, 3.588, -4.678], [-1.552, 6.278, -4.676], [3.108, 3.587, -4.677], [0.001, 3.588, -4.677], [1.553, 0.897, -2.781], [-4.659, 6.276, -2.781], [-3.106, 8.966, -2.781], [-3.106, 3.586, -2.781], [-1.553, 6.276, -2.781], [3.106, 3.586, -2.781], [0.0, 3.586, -2.781], [-4.659, 8.069, -2.193], [-3.106, 5.38, -2.193], [-1.553, 8.069, -2.193], [-1.553, 2.69, -2.193], [0.0, 5.38, -2.193], [0.0, 0.0, -2.193], [1.553, 2.69, -2.193], [-4.659, 8.069, -0.294], [-3.106, 5.38, -0.294], [-1.553, 8.069, -0.294], [-1.553, 2.69, -0.294], [0.0, 5.38, -0.294], [0.0, 0.0, -0.294], [1.553, 2.69, -0.294], [1.553, 0.897, 0.294], [-4.659, 6.276, 0.294], [-3.106, 8.966, 0.294], [-3.106, 3.586, 0.294], [-1.553, 6.276, 0.294], [3.106, 3.586, 0.294], [0.0, 3.586, 0.294], [1.553, 0.897, 2.193], [-4.659, 6.276, 2.193], [-3.106, 8.966, 2.193], [-3.106, 3.586, 2.193], [-1.553, 6.276, 2.193], [3.106, 3.586, 2.193], [0.0, 3.586, 2.193], [-4.659, 8.069, 2.781], [-3.106, 5.38, 2.781], [-1.553, 8.069, 2.781], [-1.553, 2.69, 2.781], [0.0, 5.38, 2.781], [0.0, 0.0, 2.781], [1.553, 2.69, 2.781], [-4.654, 8.064, 4.688], [-3.108, 5.384, 4.688], [-1.552, 8.069, 4.682], [-1.552, 2.693, 4.677], [-0.001, 5.384, 4.682], [0.004, -0.004, 4.682], [1.557, 2.687, 4.677], [1.558, 0.892, 5.271], [-4.665, 6.272, 5.293], [-3.1, 8.961, 5.285], [-3.106, 3.591, 5.271], [-1.553, 6.282, 5.285], [3.11, 3.588, 5.26], [0.005, 3.588, 5.26], [3.111, 3.592, 7.154], [0.009, 3.584, 7.154], [-6.2, 8.957, 7.17], [-3.106, 3.598, 7.17], [-1.553, 6.285, 7.193], [-3.097, 8.959, 7.193], [-4.668, 6.268, 7.206], [-1.55, 2.7, 7.736], [1.566, 2.684, 7.736], [4.657, 2.696, 7.753], [0.006, 5.371, 7.753], [-3.103, 5.39, 7.776], [-4.647, 8.063, 7.776], [-1.561, 8.063, 7.85], [-1.55, 2.719, 9.634], [1.583, 2.672, 9.634], [-0.001, 0.023, 9.652], [0.023, 5.362, 9.652], [-3.084, 5.395, 9.686], [-4.632, 8.075, 9.686], [-1.577, 8.052, 9.81], [-3.111, 3.611, 10.157], [-6.19, 8.943, 10.157], [3.085, 3.634, 10.184], [0.034, 3.539, 10.184], [-4.644, 6.281, 10.244], [-3.137, 9.023, 10.298], [-1.516, 6.216, 10.299], [2.735, 4.16, 12.209], [0.32, 2.97, 12.208], [-1.059, 5.346, 12.225], [-3.661, 9.85, 12.226], [-6.068, 8.65, 12.218], [-3.303, 3.86, 12.218], [-4.661, 6.27, 12.263], [-0.522, 7.115, 14.056], [-1.858, 9.432, 14.058], [-2.852, 5.771, 14.076], [-4.19, 8.086, 14.077], [0.838, 4.747, 14.068], [-0.124, 1.034, 14.067], [2.216, 2.375, 14.075], [-1.486, 3.414, 14.073], [2.694, 4.232, 16.014], [-3.325, 3.896, 16.0], [-4.688, 6.253, 16.001], [-6.05, 8.613, 16.003], [0.356, 2.897, 16.016], [-0.999, 5.252, 16.009], [-2.356, 7.6, 16.004], [-3.71, 9.95, 16.008], [-1.49, 3.405, 17.936], [-2.84, 5.755, 17.944], [-4.196, 8.103, 17.943], [2.206, 2.378, 17.933], [0.849, 4.753, 17.932], [-0.513, 7.098, 17.943], [-1.87, 9.445, 17.945], [-0.114, 1.039, 17.937], [-0.997, 5.249, 19.865], [-2.357, 7.601, 19.876], [-3.716, 9.953, 19.868], [2.693, 4.236, 19.864], [-3.322, 3.898, 19.864], [-4.686, 6.254, 19.856], [-6.048, 8.609, 19.86], [0.359, 2.894, 19.858]]}}, {"contact_face": "(110)", "contact_strains_percent": [1.0, -1.1], "area_angstrom2": 41.8, "formula": "Al45Ir40N45", "electron_barrier_eV": 3.43, "hole_barrier_eV": 2.17, "interface_energy_J_per_m2": 2.91, "rough_electron_barrier_at_the_opposite_face_eV": 2.83, "k_mesh": [6, 4, 1], "largest_force_eV_per_angstrom": 0.035, "relaxation_settled": true, "thickest_mixed_layer_angstrom": 0.0, "contact_atoms": 40, "contact_atoms_over_3.6_angstrom_from_the_semiconductors": 25, "structure_from_the_learned_potential": {"lattice_angstrom": [[4.659, 2.69, 0.0], [-6.212, 5.38, 0.0], [-2.523, 2.165, 36.581]], "species": ["Ir", "Ir", "Ir", "Ir", "Ir", "Ir", "Ir", "Ir", "Ir", "Ir", "Ir", "Ir", "Al", "Al", "Al", "Al", "Al", "N", "N", "N", "N", "N", "Al", "Al", "Al", "Al", "Al", "N", "N", "N", "N", "N", "Al", "Al", "Al", "Al", "Al", "N", "N", "N", "N", "N", "Al", "Al", "Al", "Al", "Al", "N", "N", "N", "N", "N", "Al", "Al", "Al", "Al", "Al", "N", "N", "N", "N", "N", "Al", "Al", "Al", "Al", "Al", "N", "N", "N", "N", "N", "Al", "Al", "Al", "Al", "Al", "N", "N", "N", "N", "N", "Al", "Al", "Al", "Al", "Al", "N", "N", "N", "N", "N", "Al", "Al", "Al", "Al", "Al", "N", "N", "N", "N", "N", "Ir", "Ir", "Ir", "Ir", "Ir", "Ir", "Ir", "Ir", "Ir", "Ir", "Ir", "Ir", "Ir", "Ir", "Ir", "Ir", "Ir", "Ir", "Ir", "Ir", "Ir", "Ir", "Ir", "Ir", "Ir", "Ir", "Ir", "Ir"], "cartesian_positions_angstrom": [[-4.306, 5.095, -15.024], [2.289, 4.429, -15.018], [-0.034, 3.073, -14.89], [-1.984, 6.452, -14.885], [-2.188, 4.085, -13.595], [2.101, 2.054, -13.548], [-0.246, 0.742, -13.541], [0.166, 5.44, -13.53], [2.278, 4.406, -12.374], [-4.335, 5.093, -12.376], [-0.029, 3.114, -12.264], [-1.945, 6.435, -12.258], [0.057, 5.415, -10.456], [-6.171, 5.4, -10.297], [1.59, 2.709, -10.286], [-1.575, 2.668, -10.196], [-3.136, 5.37, -10.191], [-0.005, 3.621, -9.721], [-1.527, 6.257, -9.717], [-3.114, 3.579, -9.639], [3.143, 3.552, -9.637], [1.542, 0.942, -9.63], [-0.0, 3.596, -7.764], [-1.545, 6.272, -7.762], [-3.116, 3.58, -7.738], [3.114, 3.574, -7.728], [1.546, 0.908, -7.725], [-1.547, 2.689, -7.19], [-3.102, 5.383, -7.189], [-0.006, 5.375, -7.181], [1.545, 2.702, -7.174], [-1.547, 8.055, -7.172], [-3.102, 5.38, -5.268], [-1.549, 2.691, -5.268], [-0.003, 5.378, -5.263], [0.002, -0.006, -5.259], [1.549, 2.694, -5.26], [1.554, 0.897, -4.691], [-3.106, 3.585, -4.694], [-1.553, 6.273, -4.683], [3.107, 3.586, -4.691], [-0.002, 3.587, -4.684], [1.553, 0.897, -2.781], [-3.106, 3.586, -2.781], [-1.553, 6.276, -2.781], [3.106, 3.586, -2.781], [0.0, 3.586, -2.781], [-3.106, 5.38, -2.193], [-1.553, 2.69, -2.193], [0.0, 5.38, -2.193], [0.0, 0.0, -2.193], [1.553, 2.69, -2.193], [-3.106, 5.38, -0.294], [-1.553, 2.69, -0.294], [0.0, 5.38, -0.294], [0.0, 0.0, -0.294], [1.553, 2.69, -0.294], [1.553, 0.897, 0.294], [-3.106, 3.586, 0.294], [-1.553, 6.276, 0.294], [3.106, 3.586, 0.294], [0.0, 3.586, 0.294], [1.553, 0.897, 2.193], [-3.106, 3.586, 2.193], [-1.553, 6.276, 2.193], [3.106, 3.586, 2.193], [0.0, 3.586, 2.193], [-3.106, 5.38, 2.781], [-1.553, 2.69, 2.781], [0.0, 5.38, 2.781], [0.0, 0.0, 2.781], [1.553, 2.69, 2.781], [-3.104, 5.375, 4.679], [-1.553, 2.692, 4.682], [0.003, 5.377, 4.682], [0.002, 0.0, 4.684], [1.551, 2.692, 4.679], [1.561, 0.9, 5.267], [-3.106, 3.582, 5.287], [-1.552, 6.27, 5.264], [3.102, 3.589, 5.264], [-0.003, 3.587, 5.287], [-1.556, 6.27, 7.156], [3.099, 3.586, 7.155], [1.571, 0.907, 7.163], [-3.105, 3.578, 7.195], [-0.007, 3.59, 7.195], [-6.204, 5.384, 7.693], [1.552, 2.7, 7.78], [-3.097, 5.372, 7.779], [-1.549, 2.667, 7.793], [-0.017, 5.393, 7.792], [-6.191, 5.389, 9.553], [1.567, 2.71, 9.692], [-3.079, 5.376, 9.692], [-0.034, 5.436, 9.704], [-1.52, 2.628, 9.705], [-4.661, 6.271, 10.141], [-0.008, 3.617, 10.227], [-3.081, 3.56, 10.229], [-1.607, 6.363, 10.264], [3.157, 3.491, 10.267], [3.845, 2.217, 12.031], [-4.688, 6.253, 12.185], [-0.391, 4.2, 12.183], [-2.765, 2.929, 12.184], [-2.551, 5.253, 13.429], [1.725, 3.226, 13.43], [-0.248, 6.59, 13.432], [-0.624, 1.863, 13.432], [-2.364, 7.597, 14.784], [-0.427, 4.233, 14.842], [-2.758, 2.889, 14.844], [-4.694, 6.252, 14.849], [-0.617, 1.887, 16.195], [-2.559, 5.243, 16.196], [1.71, 3.228, 16.196], [-0.226, 6.588, 16.196], [-0.425, 4.237, 17.589], [3.843, 2.218, 17.541], [-2.755, 2.892, 17.59], [1.52, 0.877, 17.594], [-0.236, 6.592, 18.896], [-0.621, 1.879, 18.894], [-2.559, 5.248, 18.918], [1.712, 3.23, 18.918], [1.525, 0.88, 20.27], [-0.425, 4.238, 20.278], [3.838, 2.216, 20.275], [-2.755, 2.892, 20.28]]}, "structure_relaxed_in_r2scan": {"lattice_angstrom": [[4.659, 2.69, 0.0], [-6.212, 5.38, 0.0], [-2.531, 2.148, 36.574]], "species": ["Ir", "Ir", "Ir", "Ir", "Ir", "Ir", "Ir", "Ir", "Ir", "Ir", "Ir", "Ir", "Al", "Al", "Al", "Al", "Al", "N", "N", "N", "N", "N", "Al", "Al", "Al", "Al", "Al", "N", "N", "N", "N", "N", "Al", "Al", "Al", "Al", "Al", "N", "N", "N", "N", "N", "Al", "Al", "Al", "Al", "Al", "N", "N", "N", "N", "N", "Al", "Al", "Al", "Al", "Al", "N", "N", "N", "N", "N", "Al", "Al", "Al", "Al", "Al", "N", "N", "N", "N", "N", "Al", "Al", "Al", "Al", "Al", "N", "N", "N", "N", "N", "Al", "Al", "Al", "Al", "Al", "N", "N", "N", "N", "N", "Al", "Al", "Al", "Al", "Al", "N", "N", "N", "N", "N", "Ir", "Ir", "Ir", "Ir", "Ir", "Ir", "Ir", "Ir", "Ir", "Ir", "Ir", "Ir", "Ir", "Ir", "Ir", "Ir", "Ir", "Ir", "Ir", "Ir", "Ir", "Ir", "Ir", "Ir", "Ir", "Ir", "Ir", "Ir"], "cartesian_positions_angstrom": [[-4.31, 5.109, -15.067], [2.288, 4.432, -15.07], [-0.044, 3.093, -14.983], [-1.98, 6.451, -14.985], [-2.183, 4.093, -13.65], [2.105, 2.061, -13.627], [-0.242, 0.752, -13.624], [0.17, 5.448, -13.6], [2.278, 4.429, -12.41], [-4.326, 5.104, -12.41], [-0.02, 3.102, -12.353], [-1.956, 6.455, -12.353], [0.068, 5.424, -10.443], [-6.169, 5.384, -10.317], [1.577, 2.721, -10.31], [-1.581, 2.666, -10.213], [-3.14, 5.366, -10.209], [-0.01, 3.629, -9.715], [-1.524, 6.25, -9.708], [-3.104, 3.585, -9.619], [3.148, 3.547, -9.64], [1.541, 0.95, -9.637], [-0.003, 3.597, -7.782], [-1.545, 6.269, -7.779], [-3.114, 3.581, -7.742], [3.114, 3.571, -7.748], [1.544, 0.91, -7.747], [-1.545, 2.686, -7.18], [-3.105, 5.387, -7.179], [-0.007, 5.375, -7.169], [1.543, 2.703, -7.17], [-1.546, 8.054, -7.167], [-3.104, 5.382, -5.273], [-1.549, 2.689, -5.273], [-0.004, 5.377, -5.268], [0.002, -0.006, -5.266], [1.548, 2.694, -5.268], [1.553, 0.898, -4.686], [-3.106, 3.586, -4.689], [-1.553, 6.274, -4.678], [3.107, 3.586, -4.685], [-0.002, 3.587, -4.678], [1.553, 0.897, -2.781], [-3.106, 3.586, -2.781], [-1.553, 6.276, -2.781], [3.106, 3.586, -2.781], [0.0, 3.586, -2.781], [-3.106, 5.38, -2.193], [-1.553, 2.69, -2.193], [0.0, 5.38, -2.193], [0.0, 0.0, -2.193], [1.553, 2.69, -2.193], [-3.106, 5.38, -0.294], [-1.553, 2.69, -0.294], [0.0, 5.38, -0.294], [0.0, 0.0, -0.294], [1.553, 2.69, -0.294], [1.553, 0.897, 0.294], [-3.106, 3.586, 0.294], [-1.553, 6.276, 0.294], [3.106, 3.586, 0.294], [0.0, 3.586, 0.294], [1.553, 0.897, 2.193], [-3.106, 3.586, 2.193], [-1.553, 6.276, 2.193], [3.106, 3.586, 2.193], [0.0, 3.586, 2.193], [-3.106, 5.38, 2.781], [-1.553, 2.69, 2.781], [0.0, 5.38, 2.781], [0.0, 0.0, 2.781], [1.553, 2.69, 2.781], [-3.104, 5.376, 4.68], [-1.553, 2.693, 4.684], [0.002, 5.378, 4.684], [0.002, 0.002, 4.686], [1.55, 2.693, 4.68], [1.562, 0.902, 5.262], [-3.106, 3.584, 5.28], [-1.552, 6.272, 5.257], [3.102, 3.59, 5.257], [-0.002, 3.589, 5.281], [-1.556, 6.27, 7.153], [3.099, 3.588, 7.152], [1.571, 0.908, 7.163], [-3.104, 3.579, 7.192], [-0.005, 3.593, 7.193], [-6.205, 5.385, 7.679], [1.551, 2.702, 7.766], [-3.097, 5.372, 7.766], [-1.548, 2.67, 7.778], [-0.016, 5.395, 7.779], [-6.189, 5.394, 9.545], [1.569, 2.718, 9.69], [-3.073, 5.379, 9.69], [-0.026, 5.444, 9.698], [-1.509, 2.634, 9.695], [-4.659, 6.276, 10.121], [-0.007, 3.627, 10.202], [-3.075, 3.558, 10.206], [-1.6, 6.368, 10.245], [3.16, 3.501, 10.246], [3.84, 2.21, 12.014], [-4.697, 6.24, 12.164], [-0.425, 4.215, 12.16], [-2.769, 2.889, 12.158], [-2.571, 5.244, 13.392], [1.708, 3.209, 13.384], [-0.248, 6.593, 13.396], [-0.624, 1.861, 13.403], [-2.372, 7.59, 14.75], [-0.433, 4.227, 14.792], [-2.758, 2.878, 14.789], [-4.702, 6.245, 14.803], [-0.624, 1.879, 16.144], [-2.572, 5.235, 16.142], [1.702, 3.217, 16.141], [-0.237, 6.58, 16.143], [-0.438, 4.225, 17.515], [3.835, 2.21, 17.489], [-2.768, 2.882, 17.52], [1.511, 0.868, 17.534], [-0.239, 6.583, 18.844], [-0.626, 1.868, 18.837], [-2.562, 5.234, 18.854], [1.701, 3.224, 18.859], [1.514, 0.867, 20.224], [-0.434, 4.226, 20.222], [3.835, 2.213, 20.22], [-2.764, 2.886, 20.227]]}}], "run_times": ["structure search with the learned potential PET-MAD, 5 runs (77 to 181 atoms): 437 to 984 s each on 16 vCPUs (AMD EPYC, Intel Xeon).", "r²SCAN relaxation in our DFT code, 4 runs (77 to 181 atoms): 90 to 250 s each on 16 vCPUs (AMD EPYC).", "r²SCAN single point in our DFT code (77 atoms): 299 s on 16 vCPUs (AMD EPYC).", "r²SCAN single point in our DFT code, 3 runs (130 to 181 atoms): 124 to 361 s each on 16 vCPUs (AMD EPYC)."]}